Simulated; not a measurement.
{"formula": "MgGa2SnAs4", "space_group": "I-42m", "property": "point defect", "of": {"defect": "O on As's site"}, "method": {"name": "HSE06 supercell at one k-point, with the atoms held where r²SCAN+rVV10 left them after a search in PBEsol, and corrected for its size", "program": "VASP 6.6.1, with our DFT code for the band gap and the permittivities, our DFT code for the step to the valence-band top, and pydefect 0.10.1 for the correction", "known_error": "Twenty donors' levels were 0.13 eV from measured ones on average, but the eight deeper than 0.1 eV were 0.3 off and the worst 1.2. Any check of this hybrid's levels against measurement, here or in the notes, used r²SCAN's step from the supercell's highest filled level to the valence-band top. None was repeated with the hybrid's own step, which is used here. That step is calculated in our DFT code, and is taken to be the same in VASP."}, "notes": ["Charges from +1 to −3 were calculated, in a supercell of 48 atoms whose images lie 10.9 Å apart. There, at one mean-value k-point, away from Γ, VASP relaxed 20 defect structures with PBEsol, and then, with r²SCAN+rVV10, the best at each charge that the defect held. A relaxation stops, often at its first step in the second functional, once it is predicted to gain under 4 meV more in the first or 8 meV in the second, and that gain is counted. One that runs out of steps may have up to 50 meV left. The size correction (after Kumagai and Oba) uses a static permittivity of 13.2 to 13.4 by axis.", "Only the nearest neighbours are listed, so longer bonds may be left out.", "The remaining notes are on the crystal's structure and ground state.", "With spin–orbit coupling a gap in r²SCAN+rVV10 is usually too narrow, so it needn't be nearer the real one than the gap without."], "caution": "The crystal's structure or ground state is in some doubt; see the notes after the results.", "structure": {"cell": {"a": 5.819, "c": 11.735}, "sites": [["Mg", "2a", 0, 0, 0], ["Ga", "4d", 0, 0.5, 0.25], ["Sn", "2b", 0, 0, 0.5], ["As", "8i", 0.2471, 0.2471, 0.1333]], "relaxed_in": "r²SCAN+rVV10", "starting_structure": "a calculated one from the Alexandria database"}, "values": {"host_band_gap_eV": 1.17, "stable_charges": [1, -1], "transition_levels": [{"charges": "+1/-1", "above_valence_band_eV": 0.74, "below_conduction_band_eV": 0.43}]}, "ground_state": {"method": "r²SCAN+rVV10", "program": "our DFT code", "energy_above_hull_meV_per_atom": 24, "magnetic_order": "none"}, "notes_on_the_results": {"notes": ["VASP then ran HSE06 on three of the defect's structures and on the perfect cell, with the atoms held. Those are the states that were stable in r²SCAN or might become so, and the hybrid hasn't tested any other charge. The valence-band top is the perfect cell's highest level, moved by HSE06's own step from its k-point to the true top, and the gap of 1.2 eV is HSE06's by our DFT code. These values leave out spin–orbit coupling, which narrows the ground state's gap by 0.10 eV. The step from the perfect cell's highest filled level to the valence-band top is 0.43 eV, by two HSE06 runs in our DFT code on r²SCAN+rVV10's structures: the perfect supercell at its one k-point, and the crystal's own cell on a k-mesh. Having only one k-point shifts that level, usually downwards through the exact exchange, and counting the step from it cancels that error.", "As the Fermi level rises through the gap, the defect's charge goes from +1 to −1. (+1/−1) lies 0.74 eV above the valence-band top and 0.43 eV below the conduction-band bottom. It takes more than one electron at once (negative U), and there the charge 0 lies 0.24 eV higher.", "Counting from the valence-band top, the study from r²SCAN+rVV10's energies, in the same gap, has (+1/−1) at 0.63 eV.", "At a charge of +1, it has 1 Ga at 1.98 Å, 1 Mg at 2.00 Å and 1 Sn at 2.13 Å, where As had 2 Ga at 2.47 Å, 1 Mg at 2.57 Å and 1 Sn at 2.60 Å (of which 1 Ga is now 3.73 Å away), and lies 0.7 Å off the site. At a charge of −1, it has 2 Ga at 1.96 Å and 1 Mg at 2.02 Å, where As had 2 Ga at 2.47 Å, 1 Mg at 2.57 Å and 1 Sn at 2.60 Å (of which 1 Sn is now 3.12 Å away), and lies 0.8 Å off the site, and one Mg atom has moved 0.9 Å towards the defect's site.", "The remaining notes are on the crystal's structure and ground state.", "At its size, the gap in r²SCAN+rVV10 is typically 20 to 40% too narrow, by our tests, and can be under half the real one."]}, "run_times": {"this_property": ["Our DFT code, r²SCAN single point, 2 runs (8 atoms): 5 s (75 k-points) and 13 s (200 k-points) on 4 vCPUs (Intel Xeon).", "Our DFT code, r²SCAN single point with band energies, 3 runs (8 atoms): from 6 s (5×5×5 k-mesh, bands at 4 k-points) to 12 s (147 k-points, bands at 70 k-points) on 4 vCPUs, summing to 28 s.", "Our DFT code, HSE06 single point with band energies (8 atoms, 75 k-points, bands at 1 k-point): 58 s on 16 vCPUs (Intel Xeon).", "Our DFT code, r²SCAN DFPT Γ-point phonons, permittivity and Born charges with their ground state (8 atoms, 147 k-points, further k-points of its own for the field's response): 62 s on 16 vCPUs (AMD EPYC).", "pydefect, finite-size charge corrections, 22 runs: 2 to 4 s each on 4 vCPUs, summing to 52 s.", "Our DFT code, HSE06 single point of the perfect supercell for the step to the valence-band top (48 atoms, 1 k-point): 29 s on 16 vCPUs (Intel Xeon).", "Our DFT code, HSE06 single point with band edges for the step to the valence-band top (8 atoms, 125 k-points): 25 s on 16 vCPUs (Intel Xeon).", "Its runs, timed or not, include those on the perfect crystal, and the semilocal search for the defect's structures."]}}